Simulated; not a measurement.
{"formula": "ZnS2", "space_group": "Pa-3", "property": "Seebeck coefficient against doping and temperature", "of": {"carriers": "holes"}, "method": {"name": "Boltzmann equation at a constant relaxation time, on r²SCAN's bands with spin–orbit coupling", "program": "The DFT code and BoltzTraP2 26.3.1", "known_error": "In our only tests with gaps over 1 eV in r²SCAN, on three oxides and TiCoSb, whose gaps reach 2.2 eV, it fell short of all 14 measured coefficients, typically by a third."}, "notes": ["BoltzTraP2 interpolated the bands from 227 k-points that symmetry leaves distinct, and misses further points near the edges by about 4 meV.", "Each mass is that of one parabolic band with as many holes and the same conductivity or Seebeck coefficient.", "While one sign of carrier conducts, the coefficient depends on how the relaxation time changes with energy, and not on its length. The second set of values has scattering in proportion to the density of states, which in doped crystals missed measurements by more, nearly always falling short, and sometimes had the wrong sign.", "The highest power factor is sought among the dopings of 10¹⁷ to 10²¹ per cm³ that give the coefficient the carriers' own sign, and leave the Fermi level within 0.5 eV of the gap.", "Doping only moves the Fermi level in the static crystal's bands, which is crude at 10²¹ per cm³. Phonon drag and polarons are left out, and whether the crystal can be so doped or so heated isn't calculated.", "The remaining notes are on the crystal's structure and ground state.", "The gap in r²SCAN is typically 20 to 30% too narrow, by our tests."], "caution": "Some of these results are doubtful; see the notes after them.", "structure": {"cell": {"a": 5.949}, "sites": [["Zn", "4a", 0, 0, 0], ["S", "8c", 0.3994, 0.3994, 0.3994]], "relaxed_in": "r²SCAN", "starting_structure": "a calculated one from the Materials Project"}, "values": {"net_doping_per_cm3": [1e+18, 1e+19, 1e+20, 1e+21], "seebeck_coefficient_microvolt_per_K": {"300 K": [549, 352, 166, 46], "600 K": [637, 439, 246, 87], "900 K": [689, 491, 295, 121]}, "seebeck_coefficient_with_scattering_by_density_of_states_microvolt_per_K": {"300 K": [500, 305, 130, 26], "600 K": [591, 393, 203, 54], "900 K": [641, 443, 248, 79]}, "conductivity_over_relaxation_time_1e18_per_ohm_m_s": {"300 K": [0.056, 0.56, 5.4, 49], "600 K": [0.053, 0.53, 5.2, 48], "900 K": [0.05, 0.5, 5.0, 46]}, "undoped_seebeck_coefficient_microvolt_per_K": {"900 K": 184}, "undoped_seebeck_coefficient_with_scattering_by_density_of_states_microvolt_per_K": {"900 K": 560}, "undoped_conductivity_over_relaxation_time_1e18_per_ohm_m_s": {"900 K": 0.00029}, "undoped_carriers_of_each_sign_per_cm3": {"900 K": 3400000000000000.0}, "fermi_level_below_the_valence_band_top_eV": {"300 K": [-0.1, -0.04, 0.04, 0.22], "600 K": [-0.26, -0.14, -0.01, 0.21], "900 K": [-0.43, -0.25, -0.07, 0.19]}, "conductivity_mass_in_electron_masses": {"300 K": [0.5, 0.51, 0.52, 0.58], "600 K": [0.53, 0.53, 0.54, 0.59], "900 K": [0.56, 0.56, 0.57, 0.61]}, "seebeck_mass_in_electron_masses": {"300 K": [1.5, 1.5, 1.5, 1.5], "600 K": [1.5, 1.5, 1.5, 1.5], "900 K": [1.5, 1.5, 1.5, 1.5]}, "highest_power_factor_over_relaxation_time_1e10_W_per_m_K2_s": {"300 K": 15, "600 K": 40, "900 K": 69}, "doping_at_that_power_factor_per_cm3": {"300 K": 1e+20, "600 K": 4e+20, "900 K": 7e+20}, "seebeck_coefficient_at_that_power_factor_microvolt_per_K": {"300 K": 139, "600 K": 139, "900 K": 146}, "gap_of_these_bands_eV": 1.81}, "ground_state": {"method": "r²SCAN", "program": "dft", "energy_above_hull_meV_per_atom": 145, "magnetic_order": "none"}, "notes_on_the_results": {"notes": ["The bands have a gap of 1.81 eV, against a gap of 1.81 eV without spin–orbit coupling.", "Within 0.3 eV of their top, the valence bands have maxima at Γ (one valley, shared by 2 bands).", "The undoped values hang on the gap, and the coefficient above all on the assumption that electrons and holes have the same relaxation time. At 900 K they hold only for a perfect crystal, since a real one's defects can outnumber so few carriers. At 900 K the coefficient can be tens of μV/K off, since the sums count no state over 18 kT from the Fermi level. At 300 and 600 K the gap is too wide for the sums to give them."]}, "run_times": {"this_property": ["r²SCAN+SOC single point with band energies, 3 runs (12 atoms, 54 k-points): from 8 s (bands at 22 k-points) to 26 s (bands at 128 k-points) on 16 vCPUs (AMD EPYC), summing to 57 s.", "BoltzTraP2, band interpolation and Boltzmann transport (12 atoms, 10 bands, 227 irreducible k-points): 4 s on 4 vCPUs (AMD EPYC).", "BoltzTraP2, band interpolation and search for valleys (12 atoms, 10 bands, 227 irreducible k-points): 3 s on 4 vCPUs (AMD EPYC).", "Together these used 16 vCPU-minutes."]}}